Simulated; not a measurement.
{"formula": "Sr4SbPO", "space_group": "I4mm", "property": "spin–orbit splittings at the band edges", "method": {"name": "r²SCAN with spin–orbit coupling", "program": "dft", "known_error": "In our tests on 11 semiconductors with no atom heavier than tellurium, r²SCAN's split-off energies were typically 5% under the measured ones (in Carrier and Wei, arXiv:cond-mat/0403409), while its gaps are usually too narrow, and its spin splittings have had only one test against measurement (Sakano et al., arXiv:1205.3005)."}, "notes": ["The bands, and so the gap, were made self-consistent with spin–orbit coupling, with no atom moved.", "Coordinates of k are in the reciprocal axes of the conventional cell.", "The remaining notes are on the crystal's structure and ground state.", "The gap in r²SCAN+rVV10 is typically 20 to 30% too narrow, by our tests.", "With spin–orbit coupling a gap in r²SCAN+rVV10 is usually too narrow, so it needn't be nearer the real one than the gap without."], "structure": {"cell": {"a": 4.847, "c": 16.954}, "sites": [["Sr", "2a", 0, 0, 0], ["Sr", "2a", 0, 0, 0.3536], ["Sr", "4b", 0, 0.5, 0.1599], ["Sb", "2a", 0, 0, 0.8045], ["P", "2a", 0, 0, 0.5336], ["O", "2a", 0, 0, 0.1452]], "relaxed_in": "r²SCAN+rVV10", "starting_structure": "a calculated one from the Open Quantum Materials Database"}, "values": {"r²SCAN_gap_without_the_coupling_eV": 1.52, "r²SCAN_gap_with_the_coupling_eV": 1.4, "valence_top_at": "Γ", "conduction_bottom_at": "zone-boundary point k = (0, 0, 1)", "valence_spin_splitting_meV": 0, "valence_spin_splitting_coefficient_α_eV_Å": "under 0.05", "conduction_spin_splitting_meV": 0, "conduction_spin_splitting_coefficient_α_eV_Å": "under 0.05"}, "ground_state": {"method": "r²SCAN+rVV10", "program": "dft", "energy_above_hull_meV_per_atom": 2, "magnetic_order": "none"}, "notes_on_the_results": {"notes": ["Without the coupling, the valence edge at Γ has three levels within 228 meV. With it, the second pair of levels there lies 135 meV lower than the first, and the third 429 meV lower. The closest fit to one threefold level has a split-off energy of 300 meV. That doesn't count as a value, since without the coupling another level lies 487 meV lower, and the coupling here may be strong enough to mingle the two.", "Without the coupling, the conduction edge isn't a threefold level that lies clear of the other bands, so it gets no split-off energy.", "Spins at the valence edge: the band's two branches lie within 1 meV of each other. Near Γ they have no splitting that is linear in k, or one with a coefficient under 0.05 eV Å. The fit gives about 0.011, which is too small to be resolved here.", "Spins at the conduction edge: the band's two branches lie within 1 meV of each other. Near the zone-boundary point k = (0, 0, 1) they have no splitting that is linear in k, or one with a coefficient under 0.05 eV Å. The fit gives about 0.007, which is too small to be resolved here."]}, "run_times": {"this_property": ["r²SCAN single point, 2 runs (7 atoms): 10 s (75 k-points) and 12 s (243 k-points) on 4 vCPUs (AMD EPYC).", "r²SCAN single point with band energies, 2 runs (7 atoms, 75 k-points): 9 s (bands at 6 k-points) and 13 s (bands at 39 k-points) on 4 vCPUs (AMD EPYC).", "r²SCAN+SOC single point with band energies (7 atoms, 75 k-points, with a search for the band edges over many further k-points): 16 s on 16 vCPUs (AMD EPYC).", "Together these used 7.2 vCPU-minutes."]}}